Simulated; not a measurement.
{"formula": "La3Pt7Ga4", "space_group": "C2/m", "property": "Bader charges", "method": {"name": "r²SCAN, with Bader's analysis of the density", "program": "our DFT code", "known_error": "In our tests on over 100 crystals, our DFT code's and VASP's mean charges of an element differed by 0.01 e in the median, and by about 0.3 e at most, in perchlorates, where our DFT code's match a calculation with all the electrons."}, "notes": ["Sites are numbered by element in the order of the structure's list, and are given only where an element's atoms differ by 0.05 e or more.", "A Bader charge is not an oxidation state: in a salt it's usually smaller, and in an alloy it also counts how the atoms share the space.", "Our own script averages the atoms' charges, and gives any maximum of the density on a bond between two like atoms of a non-metal or metalloid to those atoms.", "Electrons between the atoms, as in an electride, count as an atom's unless the density has a maximum there.", "The values leave out spin–orbit coupling."], "structure": {"cell": {"a": 16.316, "b": 4.262, "c": 9.573, "beta": 125.78}, "sites": [["La", "2a", 0, 0, 0], ["La", "4i", 0.3284, 0, 0.318], ["Pt", "2c", 0, 0, 0.5], ["Pt", "4i", 0.1243, 0, 0.8607], ["Pt", "4i", 0.3098, 0, 0.6913], ["Pt", "4i", 0.4866, 0, 0.7156], ["Ga", "4i", 0.131, 0, 0.4028], ["Ga", "4i", 0.3204, 0, 0.9684]], "relaxed_in": "r²SCAN", "starting_structure": "a calculated one from the Alexandria database"}, "values": {"mean_charges_e": {"La": 1.64, "Pt": -0.98, "Ga": 0.48}, "charges_of_unlike_sites_e": {"La1": 1.68, "La2": 1.62, "Pt1": -0.72, "Pt2": -1.02, "Pt3": -1.18, "Pt4": -0.86}, "mean_basin_volumes_Å3": {"La": 19.7, "Pt": 22.3, "Ga": 13.8}}, "ground_state": {"method": "r²SCAN", "program": "our DFT code", "energy_above_hull_meV_per_atom": 26, "magnetic_order": "none"}, "run_times": {"this_property": ["Our DFT code, r²SCAN single point with Bader charges (14 atoms, 360 k-points): 25 s on 16 vCPUs (AMD EPYC)."]}}